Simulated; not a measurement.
{"film": "amorphous In–Ga–Zn oxide (In:Ga:Zn = 2:1:1)", "defect": "an oxygen vacancy", "series": "Oxygen vacancies in amorphous In–Ga–Zn oxide (In:Ga:Zn = 2:1:1), from site to site", "method": "Plane-wave PAW DFT in our DFT code, at the one k-point (¼, ¼, ¼) and at the film's own fixed lattice. r²SCAN found the structures, with the middle of a smooth cutoff at 330 eV in the searches and then at 540 eV. HSE06, DD-PBE0 and HISS are single points at those structures, at 510 eV. DD-PBE0 has 1/ε∞ = 0.267 of exact exchange, by the film's calculated ε∞, and HISS is a double range-separated hybrid. An even number of electrons was relaxed without spin, and then tested for a lower magnetic state in r²SCAN, but in the hybrids only at saddles with a narrow gap. \"HSE06, relaxed\" is no single point, but has each structure converged again in HSE06. At each charge DFT relaxed starting structures about the site, and for a full shell that stayed there a learned potential proposed more. The lowest form at the site was taken, which needn't be the lowest in the cell. Where hops were searched, it then settled, step by step, into any lower minimum that it reaches with its electrons kept, either over less than 0.2 eV or, if that minimum is no hop away, by a way no higher than its lowest hop. Values are for the settled form unless they say otherwise. A vacancy lies at that O site of the perfect film which is left over when all O are matched to those by the least movement, so it can move while trapped electrons stay on some of the same metals. An ionised one often settles at another site, and its main level then includes that move. Annealing, which wasn't done, would let an ionised one find lower sites and the glass close up further about it, and so raise its levels. A formation energy has the Fermi level at the conduction edge, counts O from ½O₂ and H from ½H₂ at rest, and has Kumagai and Oba's correction for a charge's images. A level (q/q′) is the Fermi level at which those charges tie. Levels are counted from the same method's conduction edge in the perfect cell, with its atoms at rest, so a negative one is in the gap and a positive one in the band. That edge is at Γ, from a 2×2×2 mesh. Electrons that spread over more than a quarter of the atoms are the band's, and give no value. Atoms' shares and charges, lengths and harmonic wavenumbers are r²SCAN's. A free energy adds the ideal gas and three modes for each atom that comes or goes, and no other change in the film's vibrations or edges. To see whether the glass itself had relaxed, each full shell's form was undone, with any missing O put back in the best of up to 25 holes. A form one hop away wasn't, and may include such a gain. It's the end of one of the lowest few hops, and others may end lower. In, Ga and Zn count as bonded to O within 2.65, 2.35 and 2.5 Å, and to H within 2.45, 2.2 and 2.25. A bond to O is broken or made if it passes that by 0.15 Å on both sides. Coordinates are in Å from the O, the vacant site, the H or the middle of two H.", "film's_making": "The film is modelled by 8 cubic, periodic and stoichiometric cells of 171 atoms, with no surface and no hydrogen of their own. A learned potential cooled each from a melt, at 10 K/ps from 1,900 to 700 K, at no pressure. r²SCAN relaxed the cells to zero pressure, though a cube keeps a shear stress of about 1 GPa, and aged them: it put a vacancy (neutral, and +2) or a proton at each O, or a hydride beside each metal atom, relaxed, undid that and relaxed again, and kept any form that was over 0.04 eV lower with no O–O or metal–metal bond. A wider search can still find lower ones. A sputtered or ALD film isn't made so, and its structure may differ.", "known_errors": "At 34 sites r²SCAN's search was repeated with twice the effort and another seed. Of their 60 forms, 49 kept their energy within 0.05 eV. Seven came out lower, by up to 0.4 eV (about 30% of r²SCAN's gap), and four higher, by up to 0.75. Forms in five compositions were relaxed again in cells eight times as large, in r²SCAN at the lower cutoff and with no new search. Some bare vacancies then gave their electrons to the band, and fell by 0.4 to 1.5 eV (30% of r²SCAN's gap or more), so the small cell can hold forms that a film wouldn't. They were all three neutral ones whose filled level lay within 0.3 eV of the conduction edge, three of 13 from there to 0.7, and seven of nine at +1 within 0.6, but none of 13 deeper forms. With electrons kept at the defect, 39 levels moved by 0.05 eV (root mean square; 4% of that gap), and 81 formation energies by 0.06, but 20 others, in which more than five atoms move over 0.5 Å, by 0.18 (15%). At the same structures, 16 r²SCAN levels differed in VASP by 0.04 eV, and 40 formation energies by 0.07 (root mean squares; 3 and 5% of the gap). From each method's conduction edge, 29 levels lay on average 0.57 eV higher in r²SCAN than in the RPA with G₀W₀'s edge, and 0.40 higher in HSE06 (19 and 14% of G₀W₀'s gap). DD-PBE0's and HISS's differed from the RPA's by 2 and 5% of it (root mean squares), though their gaps are 17% wider. Where the ionised vacancy barely stays at its site, how far it settles depends on the search. ", "lab_check": "We found no measured thermodynamic level or formation energy of this defect in an amorphous film, so those and their trends with composition are unchecked. In crystalline ZnO, each method makes the vacancy deep, with no stable +1 charge, as is observed. Its filled level's depth there was 32% (1.0 eV) less than its absorption peak's energy in HSE06, which misses our bar of 0.8 eV, and 9 to 11% less in DD-PBE0 and HISS. With no bar set, 53 neutral vacancies' filled levels in amorphous InGaZnO₄ were compared with the mean optical depths of states in two sorts of transistor, which were put down to vacancies only by comparison with DFT. On average HSE06's were 17 and 31% too shallow, DD-PBE0's 36 and 13% too deep, and HISS's within 15%. HSE06's gap of amorphous InGaZnO₄ is 21% under measured ones, and DD-PBE0's and HISS's are 8 to 9% over.", "cell": {"atoms": "In36 Ga18 Zn18 O99", "side_Å": 13.0, "film's_density_g/cm³": 6.1}, "site": "cell 3, site 146 (InGaZn), an O that was chosen at random, apart from its cell's others", "that_O_in_the_perfect_film": {"its_metals_(and_how_many_O_each_has)": "Ga at 1.84 Å (5 O), Zn at 1.86 Å (4 O), In at 2.14 Å (6 O)", "Bader_charge_e": -1.29, "electron's_potential_energy_over_the_mean_at_O_eV": -0.17, "atoms_within_3.5_Å_xyz": "O 0.00 0.00 0.00; Ga -0.47 -0.90 1.54; Zn 1.82 0.15 -0.34; In -0.54 2.04 -0.35; O -1.26 -2.37 0.08; Ga -0.84 -1.99 -1.70; O -2.48 1.52 -0.01; O 0.01 2.55 1.69; O 0.89 -2.21 1.93; O -0.51 1.70 -2.51; O 0.15 0.09 3.15; O 2.80 -1.51 -0.81; O 0.45 -1.45 -2.97; O 1.44 2.94 -0.73; O -2.14 -1.21 2.31; O 2.45 0.91 -2.20; O 3.29 0.97 0.58; O -2.33 -1.06 -2.37"}, "cell's_gap_eV": {"r²SCAN": 1.32, "HSE06": 2.39, "DD-PBE0": 3.25, "HISS": 3.36, "HSE06, relaxed": 2.46}, "calculated_static_permittivity_in_the_correction": 13.8, "charges": [{"charge": "+2", "starting_structures": "31, of which 14 went to another place or bonding", "has_settled_at_another_O_site": {"its_metals_(and_how_many_O_each_has)": "Ga at 1.87 Å (4 O), Zn at 2.04 Å (5 O), Ga at 2.21 Å (5 O), In at 2.31 Å (6 O)", "Bader_charge_e": -1.29, "electron's_potential_energy_over_the_mean_at_O_eV": -0.12}, "from_the_chosen_site_Å": 2.68, "film's_change": {"furthest_move": "Zn by 2.16 Å", "move_over_0.5_Å": "4 Zn and 4 O", "bonds_broken": "1 In–O, 1 Ga–O and 5 Zn–O", "bonds_made": "3 In–O and 5 Zn–O"}, "atoms_within_3.5_Å_xyz": "O 0.99 1.80 -0.32; Ga 0.56 0.82 -1.85; Ga 0.79 1.49 1.51; O -1.02 1.32 1.79; O 0.74 -1.10 -2.21; In -2.57 0.51 0.60; O 2.17 0.26 1.94; O -2.72 -0.95 -0.91; O -1.11 1.36 -2.48; Ga 0.87 -2.68 -1.15; Zn 1.87 -1.62 1.78; O 2.31 -2.07 -0.11; O -2.27 -1.38 1.80; Zn -2.18 -2.49 0.14; O -0.42 -3.31 -0.02; Zn 3.33 -0.49 -0.46", "formation_energy_eV": {"r²SCAN": 2.6, "HSE06": 2.78, "DD-PBE0": 3.55, "HISS": 3.85, "HSE06, relaxed": 2.92}, "of_which_the_images'_correction_in_r²SCAN_eV": 0.37, "formation_energy_at_the_chosen_site,_before_it_settles_eV": {"r²SCAN": 2.66, "HSE06": 2.87, "DD-PBE0": 3.65, "HISS": 4.09, "HSE06, relaxed": 3.02}}, {"charge": "+1", "starting_structures": "5, of which 4 gave electrons to the conduction band", "trapped_electrons": {"of_the_highest_filled_level": "Zn with 3 O has 27% (and gains 0.39 e), In with 5 O has 9% (and gains 0.21 e), Ga with 4 O has 6% (and gains 0.10 e)", "closest_of_those_metals": "Zn–In at 2.77 Å, against 3.03 in the perfect film"}, "film's_change": {"furthest_move": "Zn by 1.03 Å", "move_over_0.5_Å": "1 Zn and 1 O", "bonds_broken": "1 In–O and 1 Zn–O", "bonds_made": "1 Zn–O"}, "trapped_electrons'_Kohn–Sham_level_eV": {"r²SCAN": -0.55, "HSE06": -1.06, "DD-PBE0": -1.84, "HISS": -1.65, "HSE06, relaxed": -1.07}, "formation_energy_eV": {"r²SCAN": 3.87, "HSE06": 3.91, "DD-PBE0": 4.32, "HISS": 4.68, "HSE06, relaxed": 3.99}, "of_which_the_images'_correction_in_r²SCAN_eV": 0.08}, {"charge": "0", "starting_structures": "34, of which 4 gave electrons to the conduction band", "trapped_electrons": {"of_the_highest_filled_level": "Zn with 2 O has 18% (and gains 0.56 e), Ga with 3 O has 14% (and gains 0.52 e)", "closest_of_those_metals": "Zn–Ga at 2.45 Å, against 3.14 in the perfect film"}, "film's_change": {"furthest_move": "Zn by 0.61 Å", "move_over_0.5_Å": "1 Zn", "bonds_broken": "2 Zn–O"}, "atoms_within_3.5_Å_xyz": "Zn 1.53 0.14 0.20; Ga -0.40 -0.62 1.50; In -0.49 1.99 -0.30; O -1.21 -2.25 -0.05; O -2.44 1.48 -0.09; Ga -0.92 -2.04 -1.86; O 2.55 -1.28 -0.66; O -0.49 1.60 -2.44; O 0.83 -2.12 1.95; O -2.15 -0.88 2.01; O -0.02 2.57 1.76; O 0.34 -1.27 -2.98; O 0.15 0.16 3.27; O 1.42 2.96 -0.70; O 3.18 1.02 0.65; Zn 2.05 -2.79 0.43", "trapped_electrons'_Kohn–Sham_level_eV": {"r²SCAN": -0.93, "HSE06": -1.58, "DD-PBE0": -2.38, "HISS": -2.22, "HSE06, relaxed": -1.63}, "formation_energy_eV": {"r²SCAN": 3.57, "HSE06": 3.37, "DD-PBE0": 3.41, "HISS": 3.68, "HSE06, relaxed": 3.4}}], "level_(+2/0)_from_the_conduction_edge_eV": {"r²SCAN": 0.48, "HSE06": 0.3, "DD-PBE0": -0.07, "HISS": -0.08, "HSE06, relaxed": 0.24}, "stable_charge_at_the_conduction_edge,_before_any_hop": {"r²SCAN": "+2", "HSE06": "+2", "DD-PBE0": "0", "HISS": "0", "HSE06, relaxed": "+2"}, "those_methods_agree_on_it": false, "levels_with_every_charge_at_the_chosen_site_eV": {"(+2/0)": {"r²SCAN": 0.45, "HSE06": 0.25, "DD-PBE0": -0.12, "HISS": -0.2, "HSE06, relaxed": 0.19}, "(+2/+1)": {"r²SCAN": 1.21, "HSE06": 1.04, "DD-PBE0": 0.67, "HISS": 0.59, "HSE06, relaxed": 0.97}, "(+1/0)": {"r²SCAN": -0.3, "HSE06": -0.54, "DD-PBE0": -0.91, "HISS": -1.0, "HSE06, relaxed": -0.59}}, "correlation_energy_U_there,_the_second_electron's_level_less_the_first's_eV": {"r²SCAN": -1.51, "HSE06": -1.57, "DD-PBE0": -1.58, "HISS": -1.59, "HSE06, relaxed": -1.57}, "notes": ["At charge +2, the film doesn't go back once the defect is undone, but in r²SCAN stays 0.28 eV over where it began.", "At charge +1, in r²SCAN, the highest filled level lies over the conduction edge or within 0.6 eV of it, so in a larger cell the band may take its electrons."], "note_on_the_runs": "A run of rough relaxations has up to four, with the time of all and the steps of the longest.", "run_times": ["rough r²SCAN relaxations of a search, in our DFT code, 43 runs (170 to 171 atoms): 52 to 720 s each on 8 vCPUs (AMD EPYC).", "relaxations with a learned potential, and not DFT, 2 runs (170 atoms): 8 to 10 s each on one shared H100.", "r²SCAN relaxation and single point, in our DFT code, 7 runs (170 to 171 atoms): 226 to 422 s each on 8 vCPUs (AMD EPYC, AMD EPYC 9755, Intel Xeon).", "single points in HSE06, DD-PBE0, HISS, with the search for lower states, in our DFT code (170 atoms): 41 s on one H100.", "HSE06 relaxation and single point, in our DFT code (170 atoms): 23 s on one H100.", "rough r²SCAN relaxations of a search, in our DFT code, 9 runs (170 to 171 atoms): 315 to 2,378 s each on 4 vCPUs (AMD EPYC, Intel Xeon).", "single points in HSE06, DD-PBE0, HISS, with the search for lower states, in our DFT code, 4 runs (170 to 171 atoms): 40 to 74 s each on one H200.", "HSE06 relaxation and single point, in our DFT code, 4 runs (170 to 171 atoms): 24 to 40 s each on one H200.", "the molecule O₂ in each method, in our DFT code (2 atoms): 291 s on 8 vCPUs (AMD EPYC).", "r²SCAN force constants by finite differences, in our DFT code (171 atoms): 229 s on 8 vCPUs (AMD EPYC).", "single points in r²SCAN, HSE06, DD-PBE0, HISS, with the search for lower states, in our DFT code (171 atoms): 134 s on one H200.", "single points in HSE06, with the search for lower states, in our DFT code (171 atoms): 36 s on one H200."]}